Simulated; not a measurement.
{"formula": "LiBiW2O8", "space_group": "P2/c", "property": "spin–orbit splittings at the band edges", "method": {"name": "r²SCAN with spin–orbit coupling", "program": "dft", "known_error": "In our tests on 11 semiconductors with no atom heavier than tellurium, r²SCAN's split-off energies were typically 5% under the measured ones (in Carrier and Wei, arXiv:cond-mat/0403409), while its gaps are usually too narrow, and its spin splittings have had only one test against measurement (Sakano et al., arXiv:1205.3005)."}, "notes": ["The bands, and so the gap, were made self-consistent with spin–orbit coupling, with no atom moved.", "The crystal has an inversion, which with time reversal keeps every level twofold, so no band's spins are split.", "Coordinates of k are in the reciprocal axes of the conventional cell.", "The remaining notes are on the crystal's structure and ground state.", "With spin–orbit coupling a gap in r²SCAN is usually too narrow, so it needn't be nearer the real one than the gap without."], "values": {"r²SCAN_gap_without_the_coupling_eV": 2.6, "r²SCAN_gap_with_the_coupling_eV": 2.22, "valence_top_at": "zone-boundary point k = (0, 0.5, 0)", "conduction_bottom_at": "near k = (0.33, 0.5, −0.75)", "valence_spin_splitting_meV": 0, "valence_spin_splitting_coefficient_α_eV_Å": 0, "conduction_spin_splitting_meV": 0, "conduction_spin_splitting_coefficient_α_eV_Å": 0}, "structure": {"cell": {"a": 4.976, "b": 6.103, "c": 11.054, "beta": 114.48}, "sites": [["Li", "2e", 0, 0.2657, 0.25], ["Bi", "2f", 0.5, 0.8264, 0.25], ["W", "4g", 0.2681, 0.3274, 0.0189], ["O", "4g", 0.1518, 0.3975, 0.5955], ["O", "4g", 0.2225, 0.1487, 0.1364], ["O", "4g", 0.2754, 0.1403, 0.8956], ["O", "4g", 0.3455, 0.4115, 0.3909]], "relaxed_in": "r²SCAN", "starting_structure": "a calculated one from the Materials Project"}, "ground_state": {"method": "r²SCAN", "program": "dft", "energy_above_hull_meV_per_atom": 0, "magnetic_order": "none"}, "notes_on_the_results": {"notes": ["Without the coupling, neither edge is a threefold level that lies clear of the other bands, so no split-off energy is given.", "The remaining notes are on the crystal's structure and ground state.", "Without spin–orbit coupling, a wide gap in r²SCAN of an oxide of Bi is typically within about 10% of the measured edge of absorption."]}, "run_times": {"this_property": ["r²SCAN+SOC single point with band energies (24 atoms, 36 k-points, with a search for the band edges over many further k-points): 21 s on 16 vCPUs (Intel Xeon)."]}}